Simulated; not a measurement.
{"formula": "CrB", "space_group": "Cmcm", "property": "relaxed structure and ground state", "method": {"name": "r²SCAN", "program": "ABINIT 10.8.3", "in_general": "The crystal is relaxed with density functional theory in ABINIT, a plane-wave PAW code, using r²SCAN, a meta-GGA functional, with spin. DFT starts from a learned potential's guess (PET-MAD or PET-OMat) where that lies near the starting structure, and from the starting structure too where the guess goes far. A few collinear magnetic orders are tried wherever a moment survives, and the relaxation keeps the starting symmetry unless such an order lowers it. All this is at 0 K, for perfectly ordered crystals, without zero-point energy, spin–orbit coupling, a Hubbard U or long-range dispersion forces. ABINIT's PAW files are the JTH set, which was made with PBE.", "caveats": ["In our tests r²SCAN made most magnetic metals' net moments too large, a few by over half. A weak moment can be several times too large, and even a large one may not be real.", "r²SCAN puts the magnetic metals Cr, Fe and Co too low in energy beside many of their compounds, so one that has been made can seem unstable, most of all where that element is among its competing phases. In our tests, the formation energies of CoSb, Co₂P, Zr₂Co, HfCo₂, FeGe, FeSi and Cr₃Si lay about 0.1 to 0.2 eV per atom above measured ones, but those of Pt's alloys with Cr or Fe (CrPt₃, FePt, FePt₃ and Fe₃Pt) lay about as far below."]}, "notes": ["r²SCAN puts the magnetic metals Cr, Fe and Co too low in energy beside many of their compounds, so one that has been made can seem unstable, most of all where that element is among its competing phases. In our tests, the formation energies of CoSb, Co₂P, Zr₂Co, HfCo₂, FeGe, FeSi and Cr₃Si lay about 0.1 to 0.2 eV per atom above measured ones, but those of Pt's alloys with Cr or Fe (CrPt₃, FePt, FePt₃ and Fe₃Pt) lay about as far below.", "In our tests r²SCAN made most magnetic metals' net moments too large, a few by over half. A weak moment can be several times too large, and even a large one may not be real."], "structure": {"cell": {"a": 2.904, "b": 7.816, "c": 2.912}, "sites": [["Cr", "4c", 0, 0.1454, 0.25], ["B", "4c", 0, 0.435, 0.25]], "relaxed_in": "r²SCAN", "starting_structure": "a measured one from the Crystallography Open Database", "before_relaxation": {"space_group": "Cmcm", "cell": {"a": 2.969, "b": 7.858, "c": 2.932}, "sites": [["Cr", "4c", 0, 0.1445, 0.25], ["B", "4c", 0, 0.435, 0.25]]}}, "values": {"volume_Å3_per_atom": 8.26, "density_g_per_cm3": 6.31, "formation_energy_eV_per_atom": -0.419, "band_gap_eV": 0.0, "magnetic_order": "antiferromagnetic", "net_spin_moment_μB_per_formula_unit": 0.0, "largest_atomic_spin_moment_μB": 0.59}, "measured": ["Measured at an unlisted temperature: a = 2.969 Å, b = 7.858 Å and c = 2.932 Å (Wyckoff, Crystal Structures, volume 1, 1963; COD 9008948). The relaxed volume is 3.4% smaller. In the measured cell, the relaxed fractional coordinates put every atom within 0.01 Å of its measured place."], "notes_on_the_results": {"notes": ["Relaxed CrB: space group Cmcm, 4 atoms in the primitive cell, 8.26 Å³ per atom, 6.31 g/cm³", "Neighbours: Cr has 7 B (4 at 2.15, 2 at 2.19 and 1 at 2.26 Å) and 10 Cr at 2.63 to 2.91 Å. B has 2 B at 1.78 Å (110° apart) and 7 Cr (4 at 2.15, 2 at 2.19 and 1 at 2.26 Å).", "Formation energy: −0.419 eV per atom, from antiferromagnetic bcc Cr (space group Im-3m) and α-rhombohedral B (space group R-3m).", "Magnetism: antiferromagnetic, with no net moment. Spins are opposed in half of the Cr–Cr pairs at 2.63 Å and in half at 2.70 Å. The spins form (001) layers 1.5 Å apart, two up and two down. The moments within atomic spheres, whose radii are about 0.4 of each atom's shortest bond and so grow with it, are Cr ±0.59 μB. DFT often gives a metal weak moments that the real one lacks, so these may not be real.", "This is the lowest state found from 16 collinear starts. On the structure relaxed from parallel spins, rougher runs with fewer k-points give the states these energies in meV per Cr, by the share of Cr–Cr pairs that are opposed: this order (half at 2.62 Å and half at 2.90 Å), −5.9; half at 2.62 Å and all at 2.90 Å, −3.9; no moments, 0. With each relaxed and with the full k-points, this state lies 7.2 meV per Cr below the state without moments.", "Band gap (r²SCAN): none, so it is a metal. The density of states at the Fermi level, averaged over about 0.1 eV, is 0.53 per eV per atom."]}, "run_times": {"this_calculation": ["ABINIT, r²SCAN single point, 22 runs: from 49 s (4 atoms, 756 k-points, light settings) to 25 min (8 atoms, 1,728 k-points, spin-polarised) on 16 vCPUs, summing to 2.8 h.", "The learned potential PET-OMat, finite-difference Hessian to precondition DFT's relaxation, 10 runs: from 7 s (4 atoms) to 11 s (8 atoms) on 4 vCPUs, summing to 93 s.", "ABINIT, r²SCAN relaxation, 11 runs: from 75 s (4 atoms, 576 k-points, 2 steps) to 76 min (8 atoms, 288 k-points, spin-polarised, 5 steps) on 16 vCPUs, summing to 4.1 h.", "ABINIT, r²SCAN single point with band energies (8 atoms, 1,728 k-points, bands at 451 k-points, spin-polarised): 24 min on 16 vCPUs (Intel Xeon).", "Together these used 116 vCPU-hours."]}}